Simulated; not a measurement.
{"formula": "Eu2TeF2", "space_group": "I4/mmm", "property": "Mössbauer parameters", "of": {"nucleus": "151Eu"}, "method": {"name": "r²SCAN", "program": "dft", "known_error": "In our tests its isomer shifts missed 26 measured ones by 1.3 mm/s on average, of a range of 14."}, "notes": ["The parameters are for atoms at rest. Velocities are for the γ ray of 21.54 keV. The coupling is eQVzz, for the ground level's tabulated quadrupole moment Q of +903 mb (Stone, IAEA, INDC(NDS)-0833, 2021).", "The isomer shift is against EuF₃, from the density at the nucleus by a straight line that is fitted to the measured shifts of 26 sites. It spreads the shifts of Eu(II) about half as widely again as they are measured. For Eu(III) it has held only in oxides and a fluoride. Beside Cl and Br, r²SCAN left that ion partly divalent, and its shift 4 mm/s too low. We haven't compared this nucleus's calculated couplings with measured ones.", "Spin–orbit coupling is left out, which can move the gradients at and beside Eu and Te. In our tests it moved some heavy elements' by next to nothing, and Bi's in Bi₂Se₃ by over half.", "The gradients are those of the magnetic state, whose order, uneven filling of the orbitals or slight distortion can give a site a gradient or an asymmetry that the structure's symmetry forbids.", "The remaining notes are on the crystal's structure and ground state.", "r²SCAN can make the volume of a compound of divalent Eu 5% too small.", "r²SCAN puts europium's filled 4f states too high, so the real gap may be much wider than r²SCAN's.", "The ground state's two gaps alone don't show whether spin–orbit coupling has inverted the bands.", "With spin–orbit coupling a gap in r²SCAN is usually too narrow, unless the bands are inverted, so it needn't be nearer the real one than the gap without.", "r²SCAN can choose the wrong magnetic order, or give one to a crystal that really has none."], "caution": "The crystal's structure or ground state is in some doubt; see the notes after the results.", "structure": {"cell": {"a": 4.115, "c": 13.064}, "sites": [["Eu", "4e", 0, 0, 0.3572], ["Te", "2a", 0, 0, 0], ["F", "4d", 0, 0.5, 0.25]], "relaxed_in": "r²SCAN", "starting_structure": "a calculated one, made by putting other elements into a structure from the Materials Project or the Crystallography Open Database and relaxing it with the learned potential PET-OMat"}, "values": {"sites": {"Eu": {"isomer_shift_mm_per_s": -13.6, "quadrupole_coupling_mm_per_s": 6.28, "Vzz_1e21_V_per_m2": 5.0, "asymmetry": 0, "Vzz_axis": "along c"}}}, "ground_state": {"method": "r²SCAN", "program": "dft", "energy_above_hull_meV_per_atom": 3, "magnetic_order": "ferromagnetic", "kind_of_order_is_decided_in_this_method": false}, "notes_on_the_results": {"notes": ["No hyperfine field is given, since in our tests at Eu and Gd its contact part was 3 to 8 times the whole measured field.", "The remaining notes are on the crystal's structure and ground state.", "The magnetic order is undecided, since the lowest states are too close to rank with confidence.", "The gap depends on the order: in r²SCAN and on the same k-points, another state, with opposed spins and no net moment, has a gap that is 0.19 eV wider."]}, "run_times": {"this_property": ["r²SCAN single point with electric field gradients (5 atoms, 392 k-points, spin-polarised): 37 s on 4 vCPUs (Intel Xeon)."]}}